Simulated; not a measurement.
{"material": "amorphous SiO₂/largely crystalline HfO₂ with an oxide layer of 50% Pa and 50% Ta, at 3.6×10¹⁴ cations/cm²", "family": "thinner and thicker dipole layers between amorphous silica and largely crystalline hafnia", "design": {"dopant": "Ta", "codopant": "Pa", "share": 50, "cations": 4}, "added_cations_1e14_per_cm2": {"Pa": 1.81, "Ta": 1.81}, "method": "Learned potentials made this structure. NEP89 quenched the two films, and PET-MAD relaxed them, and then, with every mass set to 25 u, melted the middle of the stack at 5000 K, held it at 3200 K for 4.5 ps, cooled it to 1400 K in 9 ps and then to 100 K, and relaxed it. r²SCAN at 500 eV (PAW, Γ point, dipole correction) then relaxed it for up to 12 steps, towards 0.12 eV/Å. Atoms tagged 0 stayed where the potentials put them, and those tagged 2 moved as one body. The undoped stacks' and crystalline oxides' values were calculated beforehand in the DFT code, with the same PAW files. A threshold shift is the vacuum step of a blank, which is the same stack with a layer of HfO₂, less this stack's. The blank's layer has as many cations as this one. What HSE06 adds to the blank is taken from a blank with eight. No cell was tested for whether bonds still join the silica to the hafnia.", "check_against_measurements": "At this dose the method failed its check. With La, Al and Y, mean shifts from the blank were 0.165 V off, where predicting no shift gives 0.166, though the three came out in the measured order. From the stack with no layer, which wasn't the check's zero, they were 0.05 V off. The measured values were interpolated or scaled from other doses, and the other elements and quantities are unchecked at this one. No measured shift was compared for Pa. Measured with Ta alone, in other stacks: about +0.1 V from a cap of unknown dose (Sato et al., VLSI Symposium 2008).", "limits": "There is no silicon channel, gate metal or fixed charge, and the layer was put at the interface by hand. The potentials have no explicit long-range electrostatics. PET-MAD's energies favour large dipoles more than r²SCAN's do, so it probably exaggerates differences between layers. The slab's free faces can set its gap. The melt's height is fixed by an assumed volume for each oxide, which the added thickness mostly repeats.", "note": "This is one small glass. Its step scatters from glass to glass by 0.6 to 1.2 V, depending on the layer, so only the mean of many is a prediction. A state's shares are as the DFT code divides it among the atoms, and another division would give other shares.", "zero_of_the_shifts": "The blank only adds HfO₂ to HfO₂, which should shift nothing, yet its vacuum step lies 0.21 ± 0.05 V from that of the stack with no layer, for an unknown cause. So the zero of these shifts is unsure by about that much, and those from the blank were mostly more negative than the measured ones.", "threshold_shift_of_all_cells_V": {"mean": -0.216, "standard_error": 0.064, "cells": 125, "mean_from_the_stack_with_no_layer": -0.003}, "r2SCAN": {"vacuum_step_hafnia_less_silica_eV": -1.478, "slab_gap_eV": 2.76, "highest_filled_state_shares": {"O": 0.95, "Si": 0.01, "Hf": 0.04, "Pa": 0.0, "Ta": 0.0}, "lowest_empty_state_shares": {"O": 0.11, "Si": 0.0, "Hf": 0.02, "Pa": 0.87, "Ta": 0.0}, "threshold_shift_V": -0.121, "largest_force_left_eV_per_angstrom": 0.11, "dopants": {"Pa": {"effective_coordination_number": 4.61, "oxygen_bond_angstrom": 2.139, "share_of_its_oxygens_on_Si": 0.4, "share_of_its_oxygens_on_Hf": 0.6}, "Ta": {"effective_coordination_number": 5.91, "oxygen_bond_angstrom": 2.01, "share_of_its_oxygens_on_Si": 0.33, "share_of_its_oxygens_on_Hf": 0.67}}, "Si_O_Si_bridges": 42, "oxygens_on_one_Si": 12, "O_O_bonds": 0}, "structure_from_the_learned_potentials": {"cell_angstrom": [10.5, 10.5, 28.0], "elements": "O O Si O O Si O Si Si O O O Si O O O O O O O O O O Si O O O O O Si Si O Si Si O O O O Si O O O O Si Si O Si Si Si O O Si Si O Si O O O Si O O O Si O Si O O Si O O O Si O O Hf O O O Hf O Hf O O O O O O Hf O O Hf O O O O O Hf O Hf O Hf O Hf O Hf Hf O Hf Hf Hf O Hf O O Hf O O Hf O Hf O Hf O O O O O O O O Hf Hf O Hf O O O O Hf O Hf O O O O O O O O Pa Ta Ta O O O O O Pa", "tags": "10111001000001111011110001100110010111100010001010000010110100100001101012122121121112211211112112221122221222212121212211221221111211122221121211111111111111", "positions_angstrom": [[6.422, 6.652, 10.566], [4.267, 9.809, 8.71], [3.59, 0.85, 11.696], [4.848, 10.31, 11.661], [9.097, 5.274, 12.425], [1.011, 0.326, 6.663], [6.202, 9.382, 6.79], [6.469, 10.373, 11.813], [4.406, 6.244, 7.132], [1.91, 1.123, 5.561], [3.037, 5.492, 7.522], [6.726, 3.792, 5.102], [10.164, 8.204, 6.55], [1.172, 6.468, 9.945], [10.181, 8.479, 13.219], [2.427, 0.1, 12.549], [8.11, 3.103, 11.621], [7.624, 4.59, 7.52], [2.073, 9.116, 10.387], [4.745, 0.821, 19.251], [3.867, 2.203, 12.545], [3.022, 1.018, 10.181], [8.337, 10.475, 7.78], [10.288, 6.881, 9.092], [7.386, 8.302, 8.829], [2.033, 4.052, 9.308], [7.269, 9.003, 11.376], [5.408, 3.419, 7.384], [9.9, 5.67, 8.086], [5.254, 5.982, 11.495], [4.401, 7.27, 14.047], [10.489, 1.35, 7.368], [3.357, 1.663, 6.088], [2.093, 5.175, 10.476], [8.288, 2.269, 6.448], [1.212, 4.582, 11.72], [3.725, 5.5, 10.891], [2.709, 3.61, 14.55], [7.572, 7.785, 10.324], [9.252, 4.658, 5.598], [2.946, 2.609, 7.369], [0.332, 9.541, 5.937], [6.206, 4.88, 12.288], [2.288, 4.052, 7.697], [7.985, 3.82, 6.13], [8.599, 2.178, 9.084], [7.524, 2.442, 10.282], [4.647, 9.438, 7.169], [2.755, 10.142, 9.3], [0.233, 6.815, 5.915], [1.908, 10.267, 7.887], [6.268, 4.406, 8.373], [8.918, 1.454, 7.687], [4.84, 5.424, 5.766], [3.85, 2.523, 14.167], [10.433, 8.205, 8.164], [4.823, 7.176, 12.494], [6.463, 3.592, 9.744], [7.622, 9.087, 7.444], [9.122, 7.193, 10.239], [4.16, 0.255, 6.316], [5.475, 5.844, 8.34], [7.747, 4.342, 12.616], [4.175, 7.852, 6.922], [10.364, 5.351, 6.554], [8.543, 8.26, 6.391], [1.026, 4.237, 6.696], [0.088, 4.769, 12.905], [5.239, 8.357, 14.833], [4.233, 2.712, 5.172], [6.903, 1.029, 10.735], [5.255, 3.833, 5.787], [0.432, 4.535, 19.079], [6.718, 0.772, 22.838], [7.423, 2.967, 18.519], [6.721, 4.272, 22.848], [1.467, 0.77, 22.838], [9.119, 2.174, 18.204], [2.762, 9.512, 22.469], [1.209, 9.865, 14.632], [9.714, 6.048, 17.795], [9.488, 2.52, 21.079], [0.301, 9.795, 16.972], [7.417, 3.784, 16.579], [5.761, 9.418, 17.076], [9.16, 7.772, 22.89], [6.766, 6.018, 20.886], [2.32, 5.475, 15.106], [7.957, 7.165, 17.789], [6.763, 9.522, 20.881], [2.238, 5.996, 18.936], [0.565, 0.709, 19.268], [8.25, 4.836, 18.783], [5.748, 4.128, 19.209], [6.767, 2.528, 20.884], [0.284, 7.487, 19.045], [0.548, 2.558, 18.367], [1.515, 6.016, 20.886], [2.765, 2.516, 22.472], [6.719, 7.773, 22.839], [6.747, 7.732, 16.118], [7.979, 9.249, 15.503], [8.014, 9.518, 22.464], [4.235, 9.514, 21.079], [0.101, 0.77, 21.364], [8.015, 2.518, 22.468], [5.391, 2.966, 14.499], [8.015, 6.019, 22.471], [2.764, 6.014, 22.473], [0.1, 7.769, 21.365], [3.908, 7.766, 22.896], [4.502, 9.424, 18.602], [3.913, 4.264, 22.898], [8.302, 1.457, 15.413], [5.349, 7.766, 21.368], [2.824, 10.02, 17.514], [4.237, 6.016, 21.085], [9.962, 8.905, 15.334], [1.467, 7.766, 22.841], [0.104, 4.269, 21.369], [6.246, 1.653, 17.315], [1.242, 9.327, 18.68], [9.159, 0.766, 22.889], [9.486, 9.52, 21.073], [4.634, 3.806, 16.743], [3.907, 0.761, 22.891], [1.517, 2.526, 20.885], [5.659, 6.092, 17.018], [3.198, 4.34, 19.178], [4.351, 5.742, 14.696], [6.567, 6.062, 18.797], [5.354, 4.268, 21.372], [10.296, 3.402, 13.794], [4.15, 2.82, 18.363], [2.891, 7.976, 18.947], [4.24, 2.519, 21.085], [1.513, 9.517, 20.882], [9.163, 4.267, 22.892], [5.349, 0.766, 21.366], [7.76, 3.865, 14.173], [1.876, 0.643, 16.069], [1.47, 4.269, 22.846], [0.352, 2.04, 16.18], [9.487, 6.019, 21.082], [5.505, 7.743, 19.298], [10.02, 7.196, 16.154], [2.409, 2.123, 17.631], [0.786, 5.813, 13.912], [9.94, 4.48, 16.499], [6.415, 0.609, 15.494], [9.291, 3.118, 15.401], [6.011, 4.592, 15.569], [2.769, 7.501, 14.098], [6.697, 0.245, 13.388], [6.947, 6.173, 14.906], [3.614, 1.156, 15.062], [1.864, 5.843, 16.985], [1.52, 8.775, 12.577]]}, "structure_after_r2SCAN": {"cell_angstrom": [10.5, 10.5, 28.0], "elements": "O O Si O O Si O Si Si O O O Si O O O O O O O O O O Si O O O O O Si Si O Si Si O O O O Si O O O O Si Si O Si Si Si O O Si Si O Si O O O Si O O O Si O Si O O Si O O O Si O O Hf O O O Hf O Hf O O O O O O Hf O O Hf O O O O O Hf O Hf O Hf O Hf O Hf Hf O Hf Hf Hf O Hf O O Hf O O Hf O Hf O Hf O O O O O O O O Hf Hf O Hf O O O O Hf O Hf O O O O O O O O Pa Ta Ta O O O O O Pa", "tags": "10111001000001111011110001100110010111100010001010000010110100100001101012122121121112211211112112221122221222212121212211221221111211122221121211111111111111", "positions_angstrom": [[6.517, 6.594, 10.488], [4.267, 9.809, 8.71], [3.596, 0.994, 11.565], [4.77, 10.348, 11.624], [9.109, 5.274, 12.204], [1.011, 0.326, 6.663], [6.202, 9.382, 6.79], [6.408, 10.396, 11.729], [4.406, 6.244, 7.132], [1.91, 1.123, 5.561], [3.037, 5.492, 7.522], [6.726, 3.792, 5.102], [10.164, 8.204, 6.55], [1.199, 6.483, 9.894], [10.135, 8.877, 13.075], [2.333, 0.396, 12.387], [8.06, 3.031, 11.622], [7.624, 4.59, 7.52], [2.098, 9.214, 10.367], [4.848, 1.035, 18.978], [3.989, 2.361, 12.324], [3.076, 1.127, 10.032], [8.337, 10.475, 7.78], [10.288, 6.881, 9.092], [7.386, 8.302, 8.829], [2.039, 4.041, 9.294], [7.211, 9.007, 11.357], [5.408, 3.419, 7.384], [9.9, 5.67, 8.086], [5.295, 5.992, 11.388], [4.456, 7.41, 13.817], [10.489, 1.35, 7.368], [3.357, 1.663, 6.088], [2.124, 5.194, 10.425], [8.288, 2.269, 6.448], [1.247, 4.576, 11.645], [3.759, 5.507, 10.822], [2.817, 3.806, 14.28], [7.594, 7.795, 10.316], [9.252, 4.658, 5.598], [2.946, 2.609, 7.369], [0.332, 9.541, 5.937], [6.218, 4.902, 12.23], [2.288, 4.052, 7.697], [7.985, 3.82, 6.13], [8.599, 2.178, 9.084], [7.493, 2.422, 10.251], [4.647, 9.438, 7.169], [2.779, 10.205, 9.261], [0.233, 6.815, 5.915], [1.908, 10.267, 7.887], [6.268, 4.406, 8.373], [8.918, 1.454, 7.687], [4.84, 5.424, 5.766], [3.965, 2.721, 13.933], [10.433, 8.205, 8.164], [4.901, 7.279, 12.283], [6.456, 3.594, 9.737], [7.622, 9.087, 7.444], [9.151, 7.234, 10.242], [4.16, 0.255, 6.316], [5.475, 5.844, 8.34], [7.771, 4.366, 12.505], [4.175, 7.852, 6.922], [10.364, 5.351, 6.554], [8.543, 8.26, 6.391], [1.026, 4.237, 6.696], [0.096, 4.854, 12.776], [5.254, 8.528, 14.601], [4.233, 2.712, 5.172], [6.827, 1.003, 10.6], [5.255, 3.833, 5.787], [0.599, 4.802, 18.788], [6.872, 1.033, 22.532], [7.628, 3.227, 18.359], [6.875, 4.532, 22.542], [1.62, 1.03, 22.533], [9.339, 2.639, 17.656], [2.916, 9.773, 22.164], [1.38, 9.969, 14.494], [9.846, 6.323, 17.54], [9.642, 2.78, 20.773], [0.366, 10.143, 16.762], [7.509, 4.086, 16.431], [5.812, 9.729, 16.77], [9.313, 8.032, 22.585], [6.92, 6.279, 20.58], [2.35, 5.672, 14.824], [8.066, 7.392, 17.465], [6.916, 9.782, 20.575], [2.398, 6.206, 18.641], [0.637, 0.983, 18.984], [8.422, 5.11, 18.591], [5.91, 4.377, 18.912], [6.921, 2.789, 20.578], [0.395, 7.758, 18.779], [0.789, 2.811, 18.131], [1.668, 6.276, 20.58], [2.918, 2.776, 22.166], [6.872, 8.034, 22.534], [6.789, 7.911, 15.818], [7.986, 9.497, 15.315], [8.168, 9.779, 22.159], [4.388, 9.775, 20.773], [0.254, 1.03, 21.059], [8.169, 2.778, 22.163], [5.51, 3.122, 14.288], [8.169, 6.279, 22.166], [2.917, 6.274, 22.168], [0.254, 8.029, 21.06], [4.062, 8.026, 22.59], [4.594, 9.647, 18.342], [4.066, 4.525, 22.592], [8.428, 1.603, 15.267], [5.502, 8.027, 21.063], [2.919, 10.253, 17.272], [4.391, 6.277, 20.78], [9.987, 9.242, 15.17], [1.62, 8.026, 22.536], [0.257, 4.53, 21.063], [6.403, 1.971, 17.207], [1.34, 9.57, 18.412], [9.313, 1.027, 22.584], [9.64, 9.78, 20.767], [4.743, 4.035, 16.462], [4.061, 1.021, 22.586], [1.671, 2.786, 20.579], [5.753, 6.336, 16.754], [3.362, 4.562, 18.869], [4.424, 5.906, 14.49], [6.716, 6.306, 18.499], [5.508, 4.529, 21.067], [10.336, 3.544, 13.722], [4.378, 3.031, 18.082], [3.007, 8.201, 18.657], [4.393, 2.779, 20.779], [1.667, 9.777, 20.576], [9.316, 4.528, 22.586], [5.502, 1.027, 21.06], [7.826, 4.024, 14.094], [2.021, 0.892, 15.846], [1.624, 4.529, 22.541], [0.584, 2.329, 15.962], [9.641, 6.279, 20.776], [5.654, 7.996, 18.99], [10.165, 7.541, 15.925], [2.605, 2.33, 17.407], [0.774, 6.02, 13.666], [10.042, 4.864, 16.18], [6.545, 0.825, 15.354], [9.371, 3.325, 15.384], [6.122, 4.788, 15.3], [2.826, 7.623, 13.835], [6.687, 0.399, 13.251], [7.035, 6.398, 14.606], [3.734, 1.355, 14.828], [1.968, 6.079, 16.702], [1.522, 9.021, 12.513]]}, "run_times": ["melt and quench of 2 cells with the learned potential PET-MAD, 64 runs (158 atoms): 1,996 to 6,061 s each on 4 vCPUs (AMD EPYC, Intel Xeon).", "r²SCAN relaxation, 128 runs (158 atoms): 222 to 3,724 s each on 16 vCPUs (AMD EPYC, Intel Xeon).", "HSE06 single point, 4 runs (158 atoms): 370 to 707 s each on 16 vCPUs (AMD EPYC, Intel Xeon)."]}